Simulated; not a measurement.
{"formula": "CsNpF4", "space_group": "Pnma", "property": "Bader charges", "method": {"name": "r²SCAN+U (U = 1 eV on Np), with Bader's analysis of the density", "program": "our DFT code", "known_error": "In our tests on over 100 crystals, our DFT code's and VASP's mean charges of an element differed by 0.01 e in the median, and by about 0.3 e at most, in perchlorates, where our DFT code's match a calculation with all the electrons."}, "notes": ["A Bader charge is not an oxidation state: in a salt it's usually smaller, and in an alloy it also counts how the atoms share the space.", "Our own script averages the atoms' charges, and gives any maximum of the density on a bond between two like atoms of a non-metal or metalloid to those atoms.", "The values leave out spin–orbit coupling.", "The remaining notes are on the crystal's structure and ground state.", "The ground state's moments on neptunium are the spins alone, without the orbital moments that spin–orbit coupling brings. The real moments on neptunium, and their order, may be quite different, or they may vanish.", "With spin–orbit coupling a gap in r²SCAN+U is usually too narrow, so it needn't be nearer the real one than the gap without.", "r²SCAN+U can choose the wrong magnetic order, or give one to a crystal that really has none."], "caution": "The crystal's structure or ground state is in some doubt; see the notes after the results.", "values": {"mean_charges_e": {"Cs": 0.91, "Np": 2.37, "F": -0.82}, "mean_basin_volumes_Å3": {"Cs": 31.9, "Np": 18.0, "F": 14.2}}, "structure": {"cell": {"a": 6.617, "b": 3.852, "c": 16.781}, "sites": [["Cs", "4c", 0.2275, 0.25, 0.1965], ["Np", "4c", 0.2527, 0.25, 0.9458], ["F", "4c", 0.1085, 0.25, 0.8208], ["F", "4c", 0.1138, 0.25, 0.3781], ["F", "4c", 0.1292, 0.25, 0.5393], ["F", "4c", 0.4882, 0.25, 0.4488]], "relaxed_in": "r²SCAN+U (U = 1 eV on Np)", "starting_structure": "a calculated one from the Alexandria database"}, "ground_state": {"method": "r²SCAN+U", "program": "our DFT code", "energy_above_hull_meV_per_atom": 0, "magnetic_order": "antiferromagnetic"}, "notes_on_the_results": {"notes": ["The remaining notes are on the crystal's structure and ground state.", "The ground state's band edges weren't searched for again with spin–orbit coupling, so its gap with that may be too wide."]}, "run_times": {"this_property": ["Our DFT code, r²SCAN+U single point with Bader charges (48 atoms, 48 k-points, spin-polarised): 64 s on 16 vCPUs (AMD EPYC)."]}}